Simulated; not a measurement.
{"series": "Loss of Cp from IrCpZ (Z neutral) as a radical, in the gas", "what_changes": "the ligand Z, which stays", "about": "These values are gathered from the members' own records, and the series may have further members that aren't given here. A pair of members is compared in the methods that have both. The methods disagree on it if two put it in opposite orders, each by more than any stated margin, and it's otherwise too close to tell if one is within that margin. Signs are counted likewise. A percentage is null where the mean size is within the margin. Agreement between methods doesn't show that they're right.", "quantities": [{"quantity": "the reaction's enthalpy at 298 K, in kJ/mol", "methods_and_checks": ["Single points, in Gaussian bases, on PBE0-D3(BJ) structures, with shared vibrational and spin–orbit terms. CCSD(T) is in a triple-zeta basis, with MP2's correction to quadruple zeta. A member may never have been made. The check that follows covers only the members that are marked as within it. On 30 measured transition metals' bond enthalpies (nearly all to F, Cl or methyl, and none of them to Zr or Hf), ωB97M-V is off by a mean of 18 kJ/mol (4.8%), and passes the marks that were set beforehand."], "members": [{"member": "IrCp(cod) (Z = cod, 1,5-cyclooctadiene)", "ωB97M-V": 482.2, "PBE0-D3(BJ)": 468.4, "r²SCAN-D4": 451.7, "ωB97M(2)": 515.7, "CCSD(T)": 484.0}, {"member": "IrCp(chd) (Z = chd, 1,3-cyclohexadiene)", "ωB97M-V": 534.1, "PBE0-D3(BJ)": 521.9, "r²SCAN-D4": 496.8, "ωB97M(2)": 560.2, "CCSD(T)": 527.2}, {"member": "IrCp(C4H6) (Z = C4H6, butadiene)", "ωB97M-V": 532.9, "PBE0-D3(BJ)": 522.0, "r²SCAN-D4": 497.9, "ωB97M(2)": 564.5, "CCSD(T)": 531.3}], "agreement": {"margin": 4.0, "all methods": {"on_each_member's_sign": {"agree": 3, "disagree": 0}, "on_each_pair's_order": {"agree": 2, "disagree": 0, "too_close_to_tell": 1}}, "PBE0-D3(BJ) against ωB97M-V": {"on_each_member's_sign": {"agree": 3, "disagree": 0}, "on_each_pair's_order": {"agree": 2, "disagree": 0, "too_close_to_tell": 1}, "mean_difference": -12.3, "mean_absolute_difference_as_percent_of_the_mean_size": 2.4, "mean_absolute_difference_in_changes_between_members_as_percent_of_their_mean_size": 5.6}, "r²SCAN-D4 against ωB97M-V": {"on_each_member's_sign": {"agree": 3, "disagree": 0}, "on_each_pair's_order": {"agree": 2, "disagree": 0, "too_close_to_tell": 1}, "mean_difference": -34.3, "mean_absolute_difference_as_percent_of_the_mean_size": 6.6, "mean_absolute_difference_in_changes_between_members_as_percent_of_their_mean_size": 13.1}, "ωB97M(2) against ωB97M-V": {"on_each_member's_sign": {"agree": 3, "disagree": 0}, "on_each_pair's_order": {"agree": 2, "disagree": 0, "too_close_to_tell": 1}, "mean_difference": 30.4, "mean_absolute_difference_as_percent_of_the_mean_size": 5.9, "mean_absolute_difference_in_changes_between_members_as_percent_of_their_mean_size": 14.3}, "CCSD(T) against ωB97M-V": {"on_each_member's_sign": {"agree": 3, "disagree": 0}, "on_each_pair's_order": {"agree": 2, "disagree": 0, "too_close_to_tell": 1}, "mean_difference": -2.23, "mean_absolute_difference_as_percent_of_the_mean_size": 0.7, "mean_absolute_difference_in_changes_between_members_as_percent_of_their_mean_size": 16.8}}}]}